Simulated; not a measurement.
{"formula": "Ba2AlIr3O12", "space_group": "R-3m", "property": "magnetic moments under pressure", "method": {"name": "r²SCAN, from cells of slightly less and more volume with the shape and atoms relaxed, at 0 K", "program": "dft", "known_error": "In our tests of r²SCAN on three strongly magnetic metals, the net moment's fall with pressure was within 12% of the measured one in two of them, but three times too small in YFe₂, and in 29 crystals whose d ln m/d ln V was 1 or more, another meta-GGA found no magnetic order in half, and typically differed by a factor of two in the rest."}, "notes": ["The values leave out spin–orbit coupling.", "The remaining notes are on the crystal's structure and ground state.", "Without a U, r²SCAN can turn an insulating oxide or halide with moments into a metal.", "The magnetic orders were compared without spin–orbit coupling, which is strong on Ir, and can change which is lowest.", "r²SCAN can give a metal moments that are too large, or that the real one lacks, and can choose the wrong order."], "caution": "Some of these results are doubtful; see the notes after them.", "values": {"log_moment_slope_with_log_volume": 0.48, "hydrostatic_bulk_modulus_GPa": 111}, "structure": {"cell": {"a": 7.112, "c": 16.808}, "sites": [["Ba", "6c", 0, 0, 0.3499], ["Al", "3a", 0, 0, 0], ["Ir", "9d", 0.5, 0, 0.5], ["O", "18h", 0.1249, 0.8751, 0.9396], ["O", "18h", 0.1318, 0.8682, 0.2014]], "relaxed_in": "r²SCAN", "starting_structure": "a calculated one from the Alexandria database"}, "ground_state": {"method": "r²SCAN", "program": "dft", "energy_above_hull_meV_per_atom": 77, "magnetic_order": "antiferromagnetic"}, "notes_on_the_results": {"notes": ["With 2% less and more volume (steps of 0.02 in ln V), and the shape and atoms relaxed, in the same magnetic order, the pressure changes by +2.37 and −2.08 GPa, which is a bulk modulus of 111 GPa. Each 1% of volume changes a by 0.36% and c by 0.28%.", "The integral of the spin density's size, which is 0.37 μB per atom, changes by −1.04% when squeezed and by +0.87% when stretched, so d ln m/d ln V is 0.48.", "Its elastic constants didn't settle whether the structure is mechanically stable, and these results are for it with its symmetry kept.", "The remaining notes are on the crystal's structure and ground state.", "In its magnetic order, a distortion shifts atoms by up to 0.10 Å, which is averaged out in the structure that is given.", "Spin–orbit coupling takes the ground state's density of states at the Fermi level from 0.11 to 0.19 per eV per atom."]}, "run_times": {"this_property": ["r²SCAN relaxation in a fixed cell, 7 runs (36 atoms, 192 k-points, spin-polarised): from 86 s (4 steps) to 6.3 min (6 steps) on 16 vCPUs, summing to 24 min."]}}